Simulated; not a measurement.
{"formula": "LaGaSe2", "space_group": "Cm", "property": "relaxed structure and formation energy", "method": {"name": "r²SCAN+rVV10", "program": "dft", "known_error": "On compounds with a large volume per atom in our tests, it missed measured formation enthalpies by 0.06 eV per atom and volumes by 1.7% on average. Its competing phases and elements may have used one too. Put on one zero, their energies agreed within 0.13 meV per atom in nine of ten, but about one magnetic run in fifty ended in another state."}, "notes": ["A learned potential took the relaxation's first steps, and DFT finished it. No distortion of lower symmetry was looked for, except any that an order of spins or orbitals brings, so the crystal may be unstable against one.", "The hull is built from a list of measured and predicted phases of these elements, in the same method. Most of those were relaxed by a learned potential and then loosely by DFT, which in a few left the potential's cell as it was.", "A label such as Ga1 counts that element's sites, in the structure's order.", "The formation energy is relative to double hcp La, α-Ga and trigonal Se."], "caution": "Some of these results are doubtful; see the notes after them.", "values": {"formation_energy_eV_per_atom": -1.611, "energy_above_hull_meV_per_atom": 31, "cohesive_energy_eV_per_atom": 4.78, "band_gap_eV": 0.75, "gap_is_direct": false, "least_direct_gap_eV": 1.25, "density_g_per_cm3": 6.16, "volume_Å3_per_atom": 24.71, "magnetic_order": "none", "dimensions_of_bonding": 3, "is_polar": true, "nearest_neighbours_Å": {"Ga–Se": 2.47, "La–Se": 3.09}, "neighbours": {"La": "7 Se at 3.09 to 3.17 Å and 2 Ga at 3.16 Å", "Ga1": "5 Se (1 at 2.47, 2 at 2.69 and 2 at 3.32 Å) and 2 La at 3.16 Å [1 more Se at 3.56 Å]", "Ga2": "3 Se (1 at 2.47 and 2 at 2.66 Å) and 2 La at 3.16 Å [GaSe₃, with angles of 95 and 101°]", "Se1": "1 Ga at 2.47 Å and 4 La (2 at 3.09 and 2 at 3.10 Å)", "Se2": "1 Ga at 2.47 Å and 4 La (2 at 3.10 and 2 at 3.11 Å)", "Se3": "4 Ga (2 at 2.66 to 2.69 and 2 at 3.32 to 3.36 Å, the nearest two 80° apart) and 3 La (2 at 3.13 and 1 at 3.17 Å)"}, "shortest_distances_of_other_pairs_Å": {"Ga–Ga": 3.42}, "lowest_mixture_of_other_formulas": [{"formula": "La2Se3", "space_group": "Pnma", "share_of_atoms": 0.625, "formation_energy_eV_per_atom": -2.356, "structure_is_by_analogy": true}, {"formula": "GaSe", "space_group": "R3m", "share_of_atoms": 0.25, "formation_energy_eV_per_atom": -0.676, "structure_is_from": "the Materials Project"}, {"formula": "Ga", "share_of_atoms": 0.125}], "energy_above_that_mixture_meV_per_atom": 31}, "structure": {"cell": {"a": 8.378, "b": 8.583, "c": 5.889, "beta": 110.98}, "sites": [["La", "4b", 0, 0.2485, 0], ["Ga", "2a", 0.0628, 0, 0.4199], ["Ga", "2a", 0.6527, 0, 0.413], ["Se", "2a", 0.2163, 0, 0.8639], ["Se", "2a", 0.7129, 0, 0.8549], ["Se", "4b", 0.3564, 0.2606, 0.4234]], "relaxed_in": "r²SCAN+rVV10", "before_relaxation": {"source": "a calculated one from the Alexandria database", "space_group": "Cm", "cell": {"a": 8.378, "b": 8.704, "c": 5.917, "beta": 110.78}, "sites": [["La", "4b", 0, 0.2486, 0], ["Ga", "2a", 0.0697, 0, 0.4199], ["Ga", "2a", 0.6465, 0, 0.4135], ["Se", "2a", 0.2178, 0, 0.8706], ["Se", "2a", 0.7156, 0, 0.863], ["Se", "4b", 0.3561, 0.2586, 0.4225]]}}, "notes_on_the_results": {"notes": ["Through its 7 Se, La shares faces with 2 La, edges with 2 La and 4 Ga, and corners with 8 La and 5 Ga. Through its 5 Se, Ga1 shares edges with 6 La and 1 Ga, and corners with 4 La and 6 Ga (Ga–Se–Ga 93 to 173°). Through its 3 Se, Ga2 shares edges with 2 La and 1 Ga, and corners with 6 La and 2 Ga (Ga–Se–Ga 93°).", "Another structure of this formula, one from Alexandria in space group Pm, lies 3 meV per atom below the crystal, which counts as a tie, and has nearly the same volume.", "No moments survive from a start with parallel spins.", "The band gap is indirect, from the zone-boundary point k = (1, 0, −0.5) to a point near k = (0.01, 0, −0.39). The least direct gap lies at the zone-boundary point k = (1, 0, −0.5). Here k is in the reciprocal axes of the conventional cell.", "At its size, the gap in r²SCAN+rVV10 is typically 20 to 40% too narrow, by our tests, and can be under half the real one."]}, "run_times": {"relaxation_and_ground_state": ["The learned potential PET-MAD, first guess at the structure, which DFT may not use (8 atoms): 15 s on 4 vCPUs (AMD EPYC).", "r²SCAN+rVV10 single point, 2 runs (8 atoms): 17 s (45 k-points, spin-polarised) and 30 s (200 k-points) on 4 vCPUs (AMD EPYC).", "r²SCAN+rVV10 relaxation (8 atoms, 45 k-points, 7 steps): 27 s on 4 vCPUs (Intel Xeon).", "r²SCAN+rVV10 single point with band energies (8 atoms, 120 k-points, bands at 187 k-points): 16 s on 16 vCPUs (AMD EPYC).", "r²SCAN+rVV10 single point with band energies (8 atoms, 120 k-points, bands at 15 k-points): 20 s on 4 vCPUs (AMD EPYC).", "Together these used 12 vCPU-minutes."]}}